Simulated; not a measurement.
{"formula": "Fe4RhPd5", "space_group": "C2/m", "property": "orbital make-up of the electronic states", "method": {"name": "r²SCAN, with Löwdin's projections of the states", "program": "our DFT code", "known_error": "In our tests on 61 crystals, our DFT code and VASP agreed within 0.05 eV on a centre and 1 point on a share nine times in ten, but another choice of orbitals often changes a share by 10 to 60% of itself, and typically moves a centre by 0.1 eV, or by 0.3 for an early metal's d and 0.7 for a metal's p."}, "notes": ["Our DFT code projects the states on free atoms' orbitals, made orthogonal by Löwdin's method, and our own script averages over energy, so counts and shares are approximate.", "A shell's centre is the mean energy of the middle 80% of its filled states, over all its element's atoms, and its marks are the means around their 10% and 90% points. Its count includes its share of the bonds, so a formally empty shell has one too.", "Energies are from the Fermi level, and states are counted down to −12 eV. A shell may have gaps between its marks, so its centre is a mean and needn't be a level. Weight in a distant band can pull a mark far out, and the centre too.", "Densities of states are of both spins, and are converged to about 5%, except beside narrow peaks and in dips. Those at the Fermi level are averaged over about 0.1 eV, so beside a steep edge they take in its tail.", "The rest of the states lies in shells that aren't named, such as most elements' outer s, or in no orbital, as between the atoms. Most metals' empty p shells aren't projected on, so their neighbours' counts and shares take in part of that weight.", "The remaining notes are on the crystal's structure and ground state.", "r²SCAN puts the magnetic metals Cr, Fe and Co too low in energy beside many of their compounds, so one that has been made can seem unstable, most of all where that element is among its competing phases.", "r²SCAN can give a metal moments that are too large, or that the real one lacks, and can choose the wrong order."], "caution": "The crystal's structure or ground state is in some doubt; see the notes after the results.", "values": {"filled_shells": {"Fe 3d": {"electrons_per_atom": 6.5, "centre_eV": -3.54, "lower_mark_eV": -5.4, "upper_mark_eV": -0.9}, "Rh 4d": {"electrons_per_atom": 8.4, "centre_eV": -2.59, "lower_mark_eV": -5.1, "upper_mark_eV": -0.9}, "Pd 4d": {"electrons_per_atom": 9.3, "centre_eV": -3.36, "lower_mark_eV": -5.4, "upper_mark_eV": -1.4}}, "states_at_the_fermi_level_per_eV_per_atom": 0.8, "mean_states_per_eV_per_atom_in_ranges_from_the_fermi_level": {"−1.5 to 0 eV": 0.9, "−0.3 to 0 eV": 0.68, "0 to 0.3 eV": 0.73, "0 to 1.5 eV": 0.91}, "shares_at_the_fermi_level_percent": {"Fe 3d": 58, "Pd 4d": 19, "Rh 4d": 6, "the rest": 17}, "states_at_the_fermi_level_per_eV_per_atom_of_its_element": {"Fe 3d": 1.15, "Rh 4d": 0.47, "Pd 4d": 0.31}}, "structure": {"cell": {"a": 13.819, "b": 3.843, "c": 5.423, "beta": 104.62}, "sites": [["Fe", "4i", 0.1984, 0, 0.1006], ["Fe", "4i", 0.4043, 0, 0.6989], ["Rh", "2a", 0, 0, 0], ["Pd", "2c", 0, 0, 0.5], ["Pd", "4i", 0.2041, 0, 0.6051], ["Pd", "4i", 0.3945, 0, 0.1872]], "relaxed_in": "r²SCAN", "starting_structure": "a calculated one from the Alexandria database"}, "ground_state": {"method": "r²SCAN", "program": "our DFT code", "energy_above_hull_meV_per_atom": 53, "magnetic_order": "ferromagnetic"}, "notes_on_the_results": {"notes": ["Within 1.5 eV of the Fermi level the density of states, per eV and atom and averaged over about 0.1 eV, is highest (1.32) at −1.25 eV. Within 1.5 eV of the Fermi level it is lowest (0.60) at −0.35 eV.", "The remaining notes are on the crystal's structure and ground state.", "The ground state leaves out spin–orbit coupling, which is strong on Rh, and can change or remove the moments, and with them the order and any gap."]}, "run_times": {"this_property": ["Our DFT code, r²SCAN single point with density of states (10 atoms, 700 k-points, 4,212-point k-mesh for the density of states, spin-polarised): 3.1 min on 16 vCPUs (AMD EPYC)."]}}